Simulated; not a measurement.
{"formula": "Rb2HgMnBr6", "space_group": "C2/m", "property": "orbital make-up of the electronic states", "method": {"name": "r²SCAN+U+rVV10 (U = 1.7 eV on Mn), with Löwdin's projections of the states", "program": "our DFT code", "known_error": "In our tests on eleven compounds of Cr to Ni, VASP's U, which acts on other orbitals than our DFT code's, gave the d states 1 to 9 points more of the valence edge, in one made the lowest empty state another band's, and moved the d states' centre up by up to 0.4 eV and the anion's p down by up to 0.6 in the five where those were compared, while another choice of orbitals often changes a share by 10 to 60% of itself."}, "notes": ["Our DFT code projects the states on free atoms' orbitals, made orthogonal by Löwdin's method, and our own script averages over energy, so counts and shares are approximate.", "A shell's centre is the mean energy of the middle 80% of its filled states, over all its element's atoms, and its marks are the means around their 10% and 90% points. Its count includes its share of the bonds, so a formally empty shell has one too.", "Energies are from the valence-band top, and states are counted down to −12 eV, or −17 for Rb 4p, Hg 5d and Br 4p. A shell may have gaps between its marks, so its centre is a mean and needn't be a level. Weight in a distant band can pull a mark far out, and the centre too.", "The U lowers the filled states of the shell that it acts on and raises the empty ones, so these figures depend on its size.", "The shares of the highest filled and the lowest empty state are means over any states that are degenerate with them. Those within 0.3 eV can differ, since a flatter band nearby can outweigh that state.", "These states are calculated without spin–orbit coupling, which would split Br 4p, Hg 5d and Rb 4p.", "The remaining notes are on the crystal's structure and ground state.", "The crystal's structure is within 0.1 Å of space group I4/m.", "In our tests on five chlorides and bromides, the gap in r²SCAN with a U was up to 1.5 eV too narrow.", "r²SCAN+U+rVV10 can choose the wrong magnetic order, or give one to a crystal that really has none."], "caution": "Some of these results are doubtful; see the notes after them.", "values": {"filled_shells": {"Rb 4p": {"electrons_per_atom": 6.0, "centre_eV": -9.87, "lower_mark_eV": -9.9, "upper_mark_eV": -9.8}, "Hg 5d": {"electrons_per_atom": 10.0, "centre_eV": -6.26, "lower_mark_eV": -6.6, "upper_mark_eV": -5.1}, "Mn 3d": {"electrons_per_atom": 5.2, "centre_eV": -3.61, "lower_mark_eV": -4.4, "upper_mark_eV": -1.5}, "Br 4p": {"electrons_per_atom": 5.6, "centre_eV": -2.0, "lower_mark_eV": -4.1, "upper_mark_eV": -1.0}}, "shares_within_0.3_eV_of_the_valence_band_top_percent": {"Br 4p": 76, "Mn 3d": 17, "Hg 5d": 5, "the rest": 2}, "shares_within_0.3_eV_of_the_conduction_band_bottom_percent": {"Br 4p": 28, "the rest": 71}, "shares_of_the_highest_filled_state_percent": {"Br 4p": 77, "Mn 3d": 17, "Hg 5d": 5, "the rest": 1}, "shares_of_the_lowest_empty_state_percent": {"Br 4p": 25, "the rest": 74}}, "structure": {"cell": {"a": 10.512, "b": 11.259, "c": 7.44, "beta": 134.82}, "sites": [["Rb", "4g", 0, 0.25, 0], ["Hg", "2c", 0, 0, 0.5], ["Mn", "2d", 0, 0.5, 0.5], ["Br", "4h", 0, 0.2608, 0.5], ["Br", "4i", 0.1947, 0, 0.3825], ["Br", "4i", 0.3133, 0, 0.0097]], "relaxed_in": "r²SCAN+U+rVV10 (U = 1.7 eV on Mn)", "starting_structure": "a calculated one from the Alexandria database"}, "ground_state": {"method": "r²SCAN+U+rVV10", "program": "our DFT code", "energy_above_hull_meV_per_atom": 30, "magnetic_order": "antiferromagnetic"}, "notes_on_the_results": {"notes": ["The highest energy at which Rb 4p holds most of the states is −9.80 eV, and the next band begins 3.05 eV above that.", "The rest of the states lies in shells that aren't named, such as most elements' outer s, or in no orbital, as between the atoms. At the conduction-band bottom it is so large that the named shells are a poor description. Most metals' empty p shells aren't projected on, so their neighbours' counts and shares take in part of that weight.", "The remaining notes are on the crystal's structure and ground state.", "The crystal's relaxation began in space group P-1 with 10 atoms in the primitive cell, and ended within 0.03 Å of the higher symmetry of space group C2/m."]}, "run_times": {"this_property": ["Our DFT code, r²SCAN+U+rVV10 single point with density of states (20 atoms, 48 k-points, 384-point k-mesh for the density of states, spin-polarised): 76 s on 16 vCPUs (AMD EPYC)."]}}